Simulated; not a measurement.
{"formula": "Cs2PaI5F", "space_group": "I4mm", "property": "Bader charges", "method": {"name": "r²SCAN+rVV10, with Bader's analysis of the density", "program": "our DFT code", "known_error": "In our tests on over 100 crystals, our DFT code's and VASP's mean charges of an element differed by 0.01 e in the median, and by about 0.3 e at most, in perchlorates, where our DFT code's match a calculation with all the electrons."}, "notes": ["A Bader charge is not an oxidation state: in a salt it's usually smaller, and in an alloy it also counts how the atoms share the space.", "Our own script averages the atoms' charges, and gives any maximum of the density on a bond between two like atoms of a non-metal or metalloid to those atoms.", "The values leave out spin–orbit coupling.", "The remaining notes are on the crystal's structure and ground state.", "Few compounds of Pa have been made, so a missing competing phase is likelier than usual.", "A partly filled 5f shell has several states in r²SCAN, and a calculation can end in one that is up to 0.1 eV per atom above the lowest, with another gap and another ranking of the magnetic orders.", "r²SCAN puts the filled 5f levels of protactinium too high and the empty ones too low, so the real gap may be much wider than r²SCAN's, as it was by 1.5 to 2 eV in our tests of three dioxides.", "With spin–orbit coupling a gap in r²SCAN+rVV10 is usually too narrow, so it needn't be nearer the real one than the gap without.", "r²SCAN+rVV10 can choose the wrong magnetic order, or give one to a crystal that really has none."], "caution": "The crystal's structure or ground state is in some doubt; see the notes after the results.", "values": {"mean_charges_e": {"Cs": 0.85, "Pa": 2.27, "I": -0.65, "F": -0.72}, "mean_basin_volumes_Å3": {"Cs": 42.6, "Pa": 21.4, "I": 52.8, "F": 20.5}}, "structure": {"cell": {"a": 8.542, "c": 11.087}, "sites": [["Cs", "4b", 0, 0.5, 0], ["Pa", "2a", 0, 0, 0.2427], ["I", "2a", 0, 0, 0.514], ["I", "8c", 0.2533, 0.2533, 0.2514], ["F", "2a", 0, 0, 0.0567]], "relaxed_in": "r²SCAN+rVV10", "starting_structure": "a calculated one from the Alexandria database"}, "ground_state": {"method": "r²SCAN+rVV10", "program": "our DFT code", "energy_above_hull_meV_per_atom": 48, "magnetic_order": "antiferromagnetic", "kind_of_order_is_decided_in_this_method": false}, "notes_on_the_results": {"notes": ["The basins leave out 3% of the cell, where the density is under 0.001 electrons per bohr³.", "The remaining notes are on the crystal's structure and ground state.", "The ground state's moments on protactinium are the spins alone, without the orbital moments that spin–orbit coupling brings. The real moments on protactinium, and their order, may be quite different, or they may vanish.", "The magnetic order is undecided, since the lowest states are too close to rank with confidence. The spins lie 8.2 Å or more apart and hardly couple, so they would be paramagnetic at all but the lowest temperatures.", "The gap depends on the order: in r²SCAN+rVV10 and on the same k-points, another state, with a net moment of 1.0 μB per formula unit, has a gap that is 0.06 eV narrower."]}, "run_times": {"this_property": ["Our DFT code, r²SCAN+rVV10 single point with Bader charges (18 atoms, 64 k-points, spin-polarised): 98 s on 16 vCPUs (Intel Xeon)."]}}